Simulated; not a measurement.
{"formula": "GdVO4", "space_group": "I4_1/amd", "property": "relaxed structure and ground state", "method": {"name": "LAK", "program": "VASP 6.6.1", "in_general": "The crystal is relaxed with density functional theory in VASP, a plane-wave PAW code, using LAK, a meta-GGA functional, with spin. DFT starts from a learned potential's guess (PET-MAD or PET-OMat) where that lies near the starting structure, and from the starting structure too where the guess goes far. A few collinear magnetic orders are tried wherever a moment survives, and the relaxation keeps the starting symmetry unless such an order lowers it. All this is at 0 K, for perfectly ordered crystals, without zero-point energy, spin–orbit coupling, a Hubbard U or long-range dispersion forces. VASP gives the energies, forces and stresses, and our own optimiser moves the atoms and the cell, with the stress corrected for the finite cutoff."}, "values": {"volume_Å3_per_atom": 14.05, "density_g_per_cm3": 5.36, "formation_energy_eV_per_atom": -3.287, "band_gap_eV": 3.42, "least_direct_gap_eV": 3.42, "magnetic_order": "antiferromagnetic", "net_spin_moment_μB_per_formula_unit": 0.0, "largest_atomic_spin_moment_μB": 6.93}, "structure": {"origin_choice": 2, "cell": {"a": 7.255, "c": 6.406}, "sites": [["Gd", "4a", 0, 0.75, 0.125], ["V", "4b", 0, 0.25, 0.375], ["O", "16h", 0, 0.0679, 0.2039]], "relaxed_in": "LAK", "starting_structure": "a measured one from the Crystallography Open Database", "before_relaxation": {"space_group": "I4_1/amd", "origin_choice": 2, "cell": {"a": 7.19, "c": 6.33}, "sites": [["Gd", "4a", 0, 0.75, 0.125], ["V", "4b", 0, 0.25, 0.375], ["O", "16h", 0, 0.06, 0.225]]}}, "measured": ["Measured at an unlisted temperature: a = 7.190 Å and c = 6.330 Å (Milligan and Vernon, Journal of Physical Chemistry 56, 145, 1952; COD 1527824). The relaxed volume is 3.0% larger. In the measured cell, the relaxed fractional coordinates put every atom within 0.15 Å of its measured place."], "notes_on_the_results": {"notes": ["Relaxed GdVO₄: space group I4_1/amd, 12 atoms in the primitive cell, 14.05 Å³ per atom, 5.36 g/cm³", "Neighbours: Gd has 8 O (4 at 2.36 and 4 at 2.49 Å) [distorted GdO₈ triangular dodecahedron]. V has 4 O at 1.72 Å [VO₄ tetrahedron, angles 101 to 114°]. O has 1 V at 1.72 Å and 2 Gd at 2.36 and 2.49 Å. The shortest Gd–V distance is 3.20 Å, Gd–Gd 3.97 Å and V–V 3.97 Å.", "DFT ends in this structure both from the starting structure and from a learned potential's guess.", "Formation energy: −3.287 eV per atom, from ferromagnetic hcp Gd (space group P6_3/mmc), bcc V (space group Im-3m, antiferromagnetic in LAK, unlike the real metal) and O₂ molecules.", "Magnetism: antiferromagnetic, with no net moment. Spins are opposed in all of the Gd–Gd pairs at 3.97 Å. The spins form alternating (110) layers, 2.6 Å apart. The moments within atomic spheres, whose radii are about 0.4 of each atom's shortest bond and so grow with it, are Gd ±6.93 μB.", "No state is clearly lower than this one, of those found from six collinear starts. On the structure relaxed from parallel spins, rougher runs with fewer k-points give the states these energies in meV per Gd, by the share of Gd–Gd pairs that are opposed: half at 3.97 Å, half at 6.02 Å and all at 6.05 Å, −1.9; this order (all at 3.97 Å, all at 6.02 Å and none at 6.05 Å), −0.6; parallel, 0; half at 3.97 Å, half at 6.02 Å and half at 6.05 Å, +2.3. With the full k-points, and relaxed only where that promised a gain, this state lies 0.6 meV per Gd below parallel spins. Relaxing this order promised next to no gain, so its structure is the one to which the parallel start relaxed. The list leaves out further states, from +4.3 up.", "Band gap (LAK): 3.42 eV, direct, at Γ."]}, "run_times": {"this_calculation": ["VASP, LAK single point, 12 runs (spin-polarised): from 3.0 min (12 atoms, 3×3×3 k-mesh, light settings) to 21 min (24 atoms, 16 k-points, light settings) on 4 vCPUs (AMD EPYC), summing to 2.2 h.", "VASP, LAK single point (24 atoms, 54 k-points, spin-polarised): 16 min on 16 vCPUs (Intel Xeon).", "The learned potential PET-OMat, finite-difference Hessian to precondition DFT's relaxation, 2 runs (12 atoms): 8 s each on 4 vCPUs (AMD EPYC).", "VASP, LAK relaxation, 2 runs (12 atoms, 3×3×3 k-mesh, spin-polarised): 12 min (3 steps) and 18 min (5 steps) on 4 vCPUs (AMD EPYC).", "VASP, LAK single point with band energies (12 atoms, 108 k-points, bands at 64 k-points, spin-polarised): 11 min on 16 vCPUs (Intel Xeon).", "Together these used 18 vCPU-hours."]}}